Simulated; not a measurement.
{"property": "hyperfine couplings of a paramagnetic defect, as ESR and ENDOR would see them", "host": "crystalline InGaZnO₄, with Ga and Zn ordered in rows", "formula": "InGaZnO4", "defect": "N on a site of O next to a vacancy of In", "symbol": "N_O–v_In", "charge": 1, "spin_S": "1/2", "lies_on": "site 2 of In's 2 kinds (6 O at a mean 2.19 Å in the crystal) and site 2 of O's 4 kinds (1 Ga and 3 In at a mean 2.15 Å in the crystal)", "method": "Every coupling is calculated by DFT, and not measured, in the plane-wave PAW program VASP 6.6.1 (a patched build), with the tensors as in Szász, Hornos, Marsman and Gali (Phys. Rev. B 88, 075202). Each is under its method's name: the screened hybrid HSE06; DD-PBE0, an unscreened hybrid with a share of 1/ε∞ = 0.247 of exact exchange (with ε∞ from r²SCAN in our DFT code); the meta-GGA r²SCAN; or the GGA PBEsol. With less exact exchange a trapped carrier tends to spread further. The cell has 168 sites, on r²SCAN's lattice from our DFT code, with one mean-value k-point, a cutoff of 405 eV and the PAW files Ga_d_GW, In_d, N, O and Zn_GW. The starting structure and the spin came from an earlier search over sites, shapes and spins, in r²SCAN and HSE06 in our DFT code. HSE06 relaxed it at that spin, aiming at forces under 0.05 eV/Å. Each method was then made self-consistent at that one structure and spin, from HSE06's orbitals. To show the one k-point's error, which is probably smaller in the hybrids, PBEsol was also run on a 2×2×2 Monkhorst–Pack mesh. The contact term includes VASP's perturbative term for the core's polarisation at N and O, which VASP finds with a GGA's potential in every method. It leaves out the frozen core's polarisation at Ga, In and Zn. The calculation is scalar-relativistic, with no spin–orbit coupling, and so has no g shift and no orbital term. It has no vibrations either. Nuclear spins, moments and abundances are from EasySpin's table, after Stone (IAEA INDC(NDS)-0658 and 0650). For Zn the quadrupole moment is from Stone's later table (INDC(NDS)-0833).", "lab_check": "For nuclei other than transition-metal guests' own, the method passed its check against 73 measured couplings of 45 centres: HSE06's median error in a coupling's size was 7%, with 65 within 30%. DD-PBE0's was 7%, r²SCAN's 10% and PBEsol's 19%. HSE06's median error in 16 measured quadrupole couplings' sizes was 8%, and 58 of 71 centres had the point group of their source's model. Signs weren't checked, and many of the measured values were read from abstracts or from others' tables. Another 8 measured centres have no finished calculation.", "known_error": "In tests in HSE06 on a few centres, the largest coupling of the atom with the most spin changed by up to 7% in a cell twice as large (5 centres, in SiC, AlN, Si₃N₄ and HfO₂), by up to 3% with a higher cutoff and finer grids (9 centres), and by under 1% when relaxed further (10). In the first two of those tests, weaker couplings changed by up to 11% and 6%. All of those were at the Γ point. For five more centres in smaller cells of InGaZnO₄, In₂O₃ and ZnO, three of them at a mean-value point, the higher cutoff and finer grids changed none by over 4%. In narrower gaps the spin reaches further, and the errors are larger: for Se⁺ in Si, in PBEsol, 512 sites on a mesh changed the nearest Si's coupling by about 20%, and a weaker one by over a factor of two. Each PAW file was tested on a few small radicals or free ions, against all-electron X2C in PySCF in the same functional, with the coupling's operator by our own code. Each isotope below has VASP's error in a for the worst test with s-like spin, and for the worst with pure p or d spin, whose a comes from polarisation alone, where there was such a test. Those errors are percentages of the all-electron HSE06 value, and a positive one lies on the side away from zero. With p or d spin, much of r²SCAN's and PBEsol's difference from HSE06 in a is this error in the core's treatment, so b and the atoms' spins compare the functionals more fairly. The field gradients weren't tested in that way. Quadrupole couplings of B, Zn, Ga, Ge and In may be somewhat off. Searching 61 defects again, with three times the random moves, found a lower state at 7 of their 183 stable charges (4%).", "definitions": "Couplings are for H = S·A·I, with the state's whole spin S, and include the sign of the isotope's magnetic moment. The isotropic part a is the contact term. The axial part b is half of the dipolar principal value of largest size, so an axial tensor has a + 2b along its axis and a − b across it. At g = 2, 28.0 MHz splits a line by 1 mT. Vzz is the electric field gradient's principal value of largest size, and η is |Vxx − Vyy|/|Vzz|. In the methods other than HSE06, b and Vzz are from the principal values whose axes lie nearest to HSE06's. An atom's spin is the net spin, in electrons, of all the space that is nearer to it than to any other atom, so a vacancy's is shared among its neighbours. The parts by angular momentum are those within its PAW sphere, which misses much of a diffuse orbital and can take in some of a neighbour's. Places are in Å from the defect's middle. They and the axes are in the Cartesian frame of the primitive cell below. A small v is a vacancy.", "structure_in_HSE06": {"in_words": "One N lies between the sites, with 2 O at 1.37 to 1.38 Å. A 6-fold site of In is empty, 1.04 Å from the N. A 4-fold site of O is empty, 1.88 Å from the N. The two empty sites are 2.21 Å apart. Of the host's other atoms, these have drawn together: In–O from 3.38 to 2.46 Å. Of the host's other atoms, these have drawn apart: Zn–O from 1.98 to 2.61 Å.", "atoms_as_element_x_y_z_spin": ["N 0.54 -0.44 0.00 0.71", "O 1.17 0.09 1.09 0.13", "O 1.36 -1.44 -0.49 0.10", "Ga -0.25 1.16 -2.76 0.00", "O 1.20 1.99 -2.04 0.00", "In 1.53 2.21 0.39 0.01", "In -2.03 2.11 0.75 0.00", "O -2.10 0.31 1.78 0.00", "O -2.14 -1.84 -0.52 0.00", "O -0.29 -2.90 1.78 0.00", "O -0.21 2.91 1.40 0.00", "O -1.81 2.11 -2.56 0.00", "In 3.22 -0.71 0.89 0.00", "O -0.27 -0.68 -2.72 0.00", "Ga 1.34 -1.63 -2.59 0.00"]}, "spin_on_all_atoms_by_element": {"HSE06": {"Ga": 0.0, "In": 0.02, "N": 0.71, "O": 0.27, "Zn": 0.0}, "DD-PBE0": {"Ga": 0.0, "In": 0.02, "N": 0.71, "O": 0.27, "Zn": 0.0}, "r²SCAN": {"Ga": 0.0, "In": 0.02, "N": 0.7, "O": 0.28, "Zn": 0.0}, "PBEsol": {"Ga": 0.01, "In": 0.03, "N": 0.65, "O": 0.31, "Zn": 0.01}, "PBEsol on the mesh": {"Ga": 0.01, "In": 0.03, "N": 0.64, "O": 0.31, "Zn": 0.01}}, "isotopes": {"¹⁴N": {"I": "1", "γ/2π_MHz/T": 3.078, "Q_barn": 0.02044, "natural_abundance_percent": 99.632, "tests_on_radicals": {"with s-like spin": {"all_electron_a_in_HSE06_MHz": 127, "VASP's_error_percent": {"HSE06": 2, "r²SCAN": 13, "PBEsol": 5}}, "with pure p spin": {"all_electron_a_in_HSE06_MHz": 26.2, "VASP's_error_percent": {"HSE06": 6, "r²SCAN": 67, "PBEsol": 22}}, "VASP's_error_in_b_in_HSE06_percent": 3}}, "¹¹⁵In": {"I": "9/2", "γ/2π_MHz/T": 9.386, "Q_barn": 0.77, "natural_abundance_percent": 95.71, "tests_on_radicals": {"with s-like spin": {"all_electron_a_in_HSE06_MHz": 3007, "VASP's_error_percent": {"HSE06": -3, "r²SCAN": 0, "PBEsol": 1}}, "with pure p spin": {"all_electron_a_in_HSE06_MHz": -489, "VASP's_error_percent": {"HSE06": -3, "r²SCAN": 2, "PBEsol": -2}}, "VASP's_error_in_b_in_HSE06_percent": 0}}, "¹⁷O": {"I": "5/2", "γ/2π_MHz/T": -5.774, "Q_barn": -0.0256, "natural_abundance_percent": 0.038, "tests_on_radicals": {"with s-like spin": {"all_electron_a_in_HSE06_MHz": -275, "VASP's_error_percent": {"HSE06": 3, "r²SCAN": 15, "PBEsol": 6}}, "with pure p spin": {"all_electron_a_in_HSE06_MHz": -58.8, "VASP's_error_percent": {"HSE06": 5, "r²SCAN": 69, "PBEsol": 19}}, "VASP's_error_in_b_in_HSE06_percent": 2}}, "⁶⁹Ga": {"I": "3/2", "γ/2π_MHz/T": 10.248, "Q_barn": 0.171, "natural_abundance_percent": 60.108, "tests_on_radicals": {"with s-like spin": {"all_electron_a_in_HSE06_MHz": 1783, "VASP's_error_percent": {"HSE06": -1, "r²SCAN": -3, "PBEsol": 0}}, "with pure p spin": {"all_electron_a_in_HSE06_MHz": -310, "VASP's_error_percent": {"HSE06": 22, "r²SCAN": 31, "PBEsol": 5}}, "VASP's_error_in_b_in_HSE06_percent": -2}}, "⁶⁷Zn": {"I": "5/2", "γ/2π_MHz/T": 2.669, "Q_barn": 0.122, "natural_abundance_percent": 4.1, "tests_on_radicals": {"with s-like spin": {"all_electron_a_in_HSE06_MHz": 577, "VASP's_error_percent": {"HSE06": -2, "r²SCAN": -1, "PBEsol": 0}}, "VASP's_error_in_b_in_HSE06_percent": 3}}}, "about_the_shells": "No symmetry was imposed on the runs. The approximate point group has those of the crystal's operations that keep the nearby atoms within 0.07 Å (0.2 Å in a flexible network, if its bonds match), and the main spins and their couplings within 15%, in HSE06 or on a mesh if one was run. Spins and tensors are averaged over it, since the supercell and its k-point often have less symmetry than the defect. Where they split like nuclei by more than that, the group found is too low. A shell is the nuclei of one element that lie about as far from the defect's middle and whose principal values match within about 5% of the largest, by symmetry or by chance. Its values are their mean, and its place, neighbours and axis are those of one of them. Only the defect's own atoms, those with the most spin and the most strongly coupled are given, and none that lies nearly as close to the defect's image in the next cell. The values are for one frozen structure, whose spin can be gathered on fewer atoms than ESR finds. A real centre that hops or tunnels between like distortions shows their average, and one on another of the host's sites may differ.", "approximate_point_group": "C1", "shells": [{"nucleus": "¹⁴N", "count": 1, "role": "the defect's own and the one with the most spin in HSE06", "place_Å": "0.54 -0.44 0.00", "neighbours": "2 O at 1.37 to 1.38 Å", "spin_on_each_atom": {"HSE06": 0.711, "DD-PBE0": 0.711, "r²SCAN": 0.696, "PBEsol": 0.646, "PBEsol on the mesh": 0.642}, "spin_in_its_sphere_in_HSE06": {"s": 0.024, "p": 0.515}, "isotropic_a_MHz": {"HSE06": 44.8, "DD-PBE0": 44.4, "r²SCAN": 64.2, "PBEsol": 27.7, "PBEsol on the mesh": 27.3}, "core's_part_of_a_in_HSE06_MHz": -42.5, "axial_b_MHz": {"HSE06": 43.4, "DD-PBE0": 43.4, "r²SCAN": 43.7, "PBEsol": 38.4, "PBEsol on the mesh": 38.2}, "principal_values_in_HSE06_MHz": [132, 2.5, 0.29], "axis_of_b_in_HSE06": "0.51 0.64 -0.57", "quadrupole_coupling_eQVzz/h_MHz": {"HSE06": 5.12, "DD-PBE0": 5.12, "r²SCAN": 5.08, "PBEsol": 4.96, "PBEsol on the mesh": 4.94}, "η_in_HSE06": 0.43}, {"nucleus": "¹¹⁵In", "count": 1, "place_Å": "1.32 -3.59 0.66", "from_the_nearest_atom_with_the_most_spin_Å": 3.32, "neighbours": "6 O at 2.08 to 2.44 Å", "spin_on_each_atom": {"HSE06": 0.009, "DD-PBE0": 0.009, "r²SCAN": 0.011, "PBEsol": 0.014, "PBEsol on the mesh": 0.014}, "spin_in_its_sphere_in_HSE06": {"s": 0.003, "p": 0.004, "d": 0.002}, "isotropic_a_MHz": {"HSE06": 88.4, "DD-PBE0": 87.2, "r²SCAN": 123, "PBEsol": 184, "PBEsol on the mesh": 187}, "axial_b_MHz": {"HSE06": 5.77, "DD-PBE0": 5.79, "r²SCAN": 6.31, "PBEsol": 7.85, "PBEsol on the mesh": 7.76}, "principal_values_in_HSE06_MHz": [100.0, 83.0, 82.4], "axis_of_b_in_HSE06": "-0.02 0.83 -0.56", "quadrupole_coupling_eQVzz/h_MHz": {"HSE06": 269, "DD-PBE0": 270, "r²SCAN": 255, "PBEsol": 253, "PBEsol on the mesh": 254}, "η_in_HSE06": 0.57}, {"nucleus": "¹¹⁵In", "count": 1, "place_Å": "1.53 2.21 0.39", "from_the_nearest_atom_with_the_most_spin_Å": 2.85, "neighbours": "6 O at 2.11 to 2.46 Å", "spin_on_each_atom": {"HSE06": 0.005, "DD-PBE0": 0.005, "r²SCAN": 0.006, "PBEsol": 0.009, "PBEsol on the mesh": 0.01}, "spin_in_its_sphere_in_HSE06": {"s": 0.002, "p": 0.001, "d": 0.002}, "isotropic_a_MHz": {"HSE06": 70.3, "DD-PBE0": 70.0, "r²SCAN": 104, "PBEsol": 150, "PBEsol on the mesh": 166}, "axial_b_MHz": {"HSE06": 4.32, "DD-PBE0": 4.33, "r²SCAN": 4.55, "PBEsol": 5.28, "PBEsol on the mesh": 5.22}, "principal_values_in_HSE06_MHz": [78.9, 67.0, 64.9], "axis_of_b_in_HSE06": "0.17 -0.68 0.72", "quadrupole_coupling_eQVzz/h_MHz": {"HSE06": -269, "DD-PBE0": -269, "r²SCAN": -256, "PBEsol": -257, "PBEsol on the mesh": -257}, "η_in_HSE06": 0.88}, {"nucleus": "¹⁷O", "count": 1, "place_Å": "1.17 0.09 1.09", "from_the_nearest_atom_with_the_most_spin_Å": 1.37, "neighbours": "1 N at 1.37 Å and 2 In at 2.21 to 2.26 Å", "spin_on_each_atom": {"HSE06": 0.134, "DD-PBE0": 0.134, "r²SCAN": 0.136, "PBEsol": 0.144, "PBEsol on the mesh": 0.141}, "spin_in_its_sphere_in_HSE06": {"s": 0.003, "p": 0.1}, "isotropic_a_MHz": {"HSE06": -19.8, "DD-PBE0": -19.5, "r²SCAN": -29.5, "PBEsol": -11.9, "PBEsol on the mesh": -12.1}, "core's_part_of_a_in_HSE06_MHz": 18.8, "axial_b_MHz": {"HSE06": -25.3, "DD-PBE0": -25.3, "r²SCAN": -24.9, "PBEsol": -24.8, "PBEsol on the mesh": -24.3}, "principal_values_in_HSE06_MHz": [-70.4, 7.01, 4.1], "axis_of_b_in_HSE06": "0.47 0.65 -0.60", "quadrupole_coupling_eQVzz/h_MHz": {"HSE06": -10.8, "DD-PBE0": -10.8, "r²SCAN": -10.7, "PBEsol": -9.89, "PBEsol on the mesh": -9.87}, "η_in_HSE06": 0.28}, {"nucleus": "¹⁷O", "count": 1, "place_Å": "1.36 -1.44 -0.49", "from_the_nearest_atom_with_the_most_spin_Å": 1.38, "neighbours": "1 N at 1.38 Å, 1 Ga at 2.11 Å and 2 In at 2.42 to 2.44 Å", "spin_on_each_atom": {"HSE06": 0.103, "DD-PBE0": 0.103, "r²SCAN": 0.106, "PBEsol": 0.112, "PBEsol on the mesh": 0.11}, "spin_in_its_sphere_in_HSE06": {"s": 0.002, "p": 0.072}, "isotropic_a_MHz": {"HSE06": -11.8, "DD-PBE0": -11.7, "r²SCAN": -20.4, "PBEsol": -3.69, "PBEsol on the mesh": -3.67}, "core's_part_of_a_in_HSE06_MHz": 13.9, "axial_b_MHz": {"HSE06": -19.5, "DD-PBE0": -19.5, "r²SCAN": -19.1, "PBEsol": -18.9, "PBEsol on the mesh": -18.6}, "principal_values_in_HSE06_MHz": [-50.9, 8.79, 6.62], "axis_of_b_in_HSE06": "0.56 0.63 -0.54", "quadrupole_coupling_eQVzz/h_MHz": {"HSE06": -10.8, "DD-PBE0": -10.8, "r²SCAN": -10.6, "PBEsol": -9.84, "PBEsol on the mesh": -9.83}, "η_in_HSE06": 0.26}, {"nucleus": "⁶⁹Ga", "count": 1, "place_Å": "1.34 -1.63 -2.59", "from_the_nearest_atom_with_the_most_spin_Å": 2.95, "neighbours": "5 O at 1.86 to 2.11 Å", "spin_on_each_atom": {"HSE06": 0.003, "DD-PBE0": 0.003, "r²SCAN": 0.003, "PBEsol": 0.004, "PBEsol on the mesh": 0.005}, "spin_in_its_sphere_in_HSE06": {"s": 0.001, "p": 0.002, "d": 0.001}, "isotropic_a_MHz": {"HSE06": 22.9, "DD-PBE0": 22.9, "r²SCAN": 29.0, "PBEsol": 37.1, "PBEsol on the mesh": 41.2}, "axial_b_MHz": {"HSE06": 1.74, "DD-PBE0": 1.75, "r²SCAN": 1.81, "PBEsol": 2.13, "PBEsol on the mesh": 2.12}, "principal_values_in_HSE06_MHz": [26.3, 21.2, 21.0], "axis_of_b_in_HSE06": "0.12 0.21 0.97", "quadrupole_coupling_eQVzz/h_MHz": {"HSE06": 28.4, "DD-PBE0": 28.5, "r²SCAN": 27.0, "PBEsol": 25.6, "PBEsol on the mesh": 25.7}, "η_in_HSE06": 0.1}, {"nucleus": "¹¹⁵In", "count": 1, "place_Å": "3.22 -0.71 0.89", "from_the_nearest_atom_with_the_most_spin_Å": 2.84, "neighbours": "6 O at 2.13 to 2.42 Å", "spin_on_each_atom": {"HSE06": 0.002, "DD-PBE0": 0.002, "r²SCAN": 0.002, "PBEsol": 0.004, "PBEsol on the mesh": 0.004}, "spin_in_its_sphere_in_HSE06": {"s": 0.001, "p": 0.001}, "isotropic_a_MHz": {"HSE06": 18.6, "DD-PBE0": 18.7, "r²SCAN": 19.3, "PBEsol": 55.3, "PBEsol on the mesh": 58.7}, "axial_b_MHz": {"HSE06": 1.91, "DD-PBE0": 1.92, "r²SCAN": 2.04, "PBEsol": 2.52, "PBEsol on the mesh": 2.55}, "principal_values_in_HSE06_MHz": [22.4, 17.1, 16.3], "axis_of_b_in_HSE06": "0.67 -0.41 0.62", "quadrupole_coupling_eQVzz/h_MHz": {"HSE06": 204, "DD-PBE0": 204, "r²SCAN": 195, "PBEsol": 196, "PBEsol on the mesh": 196}, "η_in_HSE06": 0.53}, {"nucleus": "⁶⁷Zn", "count": 1, "place_Å": "1.36 0.17 3.69", "from_the_nearest_atom_with_the_most_spin_Å": 3.84, "neighbours": "4 O at 1.93 to 2.16 Å", "spin_on_each_atom": {"HSE06": 0.003, "DD-PBE0": 0.003, "r²SCAN": 0.003, "PBEsol": 0.005, "PBEsol on the mesh": 0.005}, "spin_in_its_sphere_in_HSE06": {"p": 0.001}, "isotropic_a_MHz": {"HSE06": 1.74, "DD-PBE0": 1.73, "r²SCAN": 2.71, "PBEsol": 4.42, "PBEsol on the mesh": 4.48}, "axial_b_MHz": {"HSE06": 0.25, "DD-PBE0": 0.25, "r²SCAN": 0.28, "PBEsol": 0.34, "PBEsol on the mesh": 0.34}, "principal_values_in_HSE06_MHz": [2.24, 1.53, 1.43], "axis_of_b_in_HSE06": "0.15 0.16 0.97", "quadrupole_coupling_eQVzz/h_MHz": {"HSE06": 25.4, "DD-PBE0": 25.5, "r²SCAN": 24.6, "PBEsol": 23.9, "PBEsol on the mesh": 24.0}, "η_in_HSE06": 0.35}], "agreement_between_methods": {"about": "Each is against HSE06. The overlap is 1 − Σ|s − s′|/Σ(|s| + |s′|) over all atoms, and is 1 where their spins are the same. The counts and the mean are over the shells above that have a principal value of 5 MHz or more in HSE06, and the mean is of the changes' sizes, in the principal value whose axis lies nearest to that of HSE06's largest. DD-PBE0 has nearly HSE06's share of exact exchange in this host, so their agreement is little test.", "DD-PBE0": {"overlap_of_the_atoms'_spins": 1.0, "shells_with_the_same_sign_of_a": "7 of 7", "same_strongest_shell": true, "mean_change_in_the_largest_principal_value_percent": 1}, "r²SCAN": {"overlap_of_the_atoms'_spins": 0.98, "shells_with_the_same_sign_of_a": "7 of 7", "same_strongest_shell": true, "mean_change_in_the_largest_principal_value_percent": 21}, "PBEsol": {"overlap_of_the_atoms'_spins": 0.94, "shells_with_the_same_sign_of_a": "7 of 7", "same_strongest_shell": false, "mean_change_in_the_largest_principal_value_percent": 69}}, "host_crystal": {"space_group": "P2/m", "primitive_cell_Å": ["6.6346 0.0248 0.0275", "-1.6479 2.8543 0.0000", "1.6985 0.9806 8.6074"], "supercell_matrix": [[-2, -3, 1], [0, 3, -1], [-1, -3, -1]], "nearest_image_Å": 13.2}, "run_times": ["a rough start in PBEsol or PBEsol+U, an HSE06 relaxation, and the couplings in HSE06 and then in the three other methods, and in PBEsol on a mesh, in VASP (167 atoms): 18,617 s on 32 vCPUs (AMD EPYC)."]}